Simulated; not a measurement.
{"material": "amorphous Lu₀.₈Hf₀.₂O₁.₆ on monolayer WS₂", "family": "amorphous insulators on monolayer channels", "design": {"channel": "WS2", "host": "Lu", "guest": "Hf", "share": 0.2, "nitrogen": 0}, "what": "one cell of amorphous Lu₀.₈Hf₀.₂O₁.₆", "formula": "Hf8Lu32O64", "method": "Quenched from the melt with the learned potential PET-MAD, which also gave the vibrations, and relaxed with its cell in r²SCAN (our DFT code). The gap with vibrations is from one snapshot, so its difference from the gap at rest is noisy. A gap is at Γ. It passes over one filled level for every 20 anions, and up to as many empty ones that are spread over fewer than ten atoms. The optical permittivity is from r²SCAN in VASP.", "check_against_measurements": {"summary": "This method failed its check, against 20 barriers for holes by photoemission on MoS₂ and WS₂ of one or more layers. A change of insulator was 1.31 eV off (root mean square), where 0.5 was allowed and predicting no change gives 1.28. The values were 1.0 eV off, and the worst, one each of TiO₂ and ZnO, 2.5 eV. Three changes of channel on silica were 0.95 eV off, against 0.57. Six conduction edges by internal photoemission were from 0.4 eV too low to 1.4 eV too high. These figures are from before hydrogen was tethered to the anions in the melt. The channel's gap, which the barrier for electrons subtracts, is unchecked, as are the density, the permittivity and the bonds.", "properties": {}}, "caveats": ["By our own rule, a cell is partly crystallised if its cations' strongest Bragg peak is over half a perfect crystal's. Glassy ones have 0.15 to 0.4 of it, and some lie between.", "The hybrid's gaps of these glasses can miss those of real films by about 2 eV either way. Silica's is 9.9 eV against a measured 8.9 (Afanas'ev and Stesmans, 2000)."], "quench_ps": 14.4, "partly_crystallised": true, "density_g_cm3": 9.718, "optical_permittivity_zz": 3.874, "gap_ev": {"r2scan": 4.167, "hse06": 5.343, "dielectric_dependent_pbe0": 6.154, "dielectric_dependent_pbe0_with_vibrations": 5.797}, "cations": {"Hf": {"anions_around": 6.375, "median_bond_angstrom": 2.133}, "Lu": {"anions_around": 6.438, "median_bond_angstrom": 2.25}}, "largest_force_left_ev_angstrom": 0.035, "structure_from_learned_potential": {"lattice_angstrom": [[11.163, 0.0, 0.0], [0.0, 11.163, 0.0], [0.0, 0.0, 11.163]], "sites_fractional": [["O", 0.6265, 0.2725, 0.026], ["O", 0.1521, 0.3192, 0.8595], ["Lu", 0.3001, 0.021, 0.1485], ["O", 0.1756, 0.9387, 0.2815], ["Hf", 0.3019, 0.8467, 0.4087], ["Lu", 0.6818, 0.6837, 0.0201], ["O", 0.8766, 0.2323, 0.8592], ["O", 0.4172, 0.9724, 0.3084], ["Lu", 0.4787, 0.4887, 0.0335], ["O", 0.7166, 0.6241, 0.3992], ["O", 0.0195, 0.9982, 0.5126], ["Lu", 0.569, 0.7345, 0.5073], ["Lu", 0.5957, 0.9518, 0.2272], ["O", 0.9539, 0.1232, 0.1621], ["O", 0.33, 0.194, 0.2444], ["Lu", 0.8958, 0.0579, 0.7659], ["Lu", 0.9323, 0.3247, 0.4413], ["O", 0.5084, 0.439, 0.2188], ["Lu", 0.3801, 0.605, 0.2549], ["O", 0.7666, 0.41, 0.5353], ["Lu", 0.7642, 0.3908, 0.9381], ["Lu", 0.8314, 0.3187, 0.6911], ["Hf", 0.6984, 0.8327, 0.7708], ["Hf", 0.0038, 0.8399, 0.5991], ["O", 0.1309, 0.5632, 0.8655], ["Lu", 0.6376, 0.4385, 0.3964], ["O", 0.8648, 0.311, 0.0814], ["O", 0.0095, 0.2587, 0.6284], ["Lu", 0.5517, 0.5205, 0.7398], ["O", 0.9219, 0.7369, 0.4664], ["O", 0.7248, 0.8036, 0.1594], ["Lu", 0.9535, 0.6468, 0.8862], ["O", 0.794, 0.3641, 0.2943], ["Hf", 0.2055, 0.4478, 0.9827], ["O", 0.5272, 0.0786, 0.5424], ["O", 0.3873, 0.7917, 0.5764], ["Lu", 0.3926, 0.7522, 0.957], ["Hf", 0.1481, 0.9354, 0.9056], ["O", 0.4791, 0.0529, 0.0774], ["O", 0.959, 0.6497, 0.2356], ["O", 0.2985, 0.573, 0.0744], ["Hf", 0.8233, 0.7519, 0.3108], ["Lu", 0.4905, 0.2477, 0.1567], ["O", 0.2805, 0.4793, 0.3678], ["Lu", 0.5627, 0.2316, 0.6593], ["O", 0.6913, 0.8746, 0.3876], ["O", 0.2582, 0.8569, 0.0548], ["Lu", 0.2722, 0.6921, 0.6929], ["O", 0.3974, 0.608, 0.8249], ["O", 0.2907, 0.8496, 0.8114], ["O", 0.751, 0.151, 0.6489], ["O", 0.8951, 0.476, 0.7871], ["Lu", 0.4038, 0.9701, 0.6711], ["Lu", 0.0798, 0.4381, 0.7144], ["O", 0.5926, 0.8888, 0.6379], ["O", 0.1016, 0.3772, 0.106], ["O", 0.3596, 0.3419, 0.0003], ["O", 0.6816, 0.6654, 0.6826], ["O", 0.726, 0.0461, 0.1109], ["Lu", 0.1506, 0.1315, 0.5646], ["O", 0.0412, 0.4356, 0.3318], ["O", 0.2845, 0.2488, 0.4772], ["O", 0.9371, 0.8809, 0.2277], ["Lu", 0.1183, 0.5856, 0.4357], ["Lu", 0.3649, 0.4154, 0.536], ["O", 0.5129, 0.544, 0.5396], ["O", 0.5688, 0.8099, 0.8984], ["O", 0.4498, 0.7468, 0.3563], ["O", 0.9865, 0.0313, 0.9374], ["O", 0.2199, 0.7055, 0.3073], ["Lu", 0.8389, 0.5958, 0.582], ["O", 0.841, 0.5536, 0.0276], ["Lu", 0.8642, 0.9211, 0.0415], ["Hf", 0.4198, 0.1374, 0.4114], ["O", 0.6604, 0.3591, 0.765], ["Lu", 0.3213, 0.2134, 0.8461], ["O", 0.2188, 0.526, 0.6077], ["Lu", 0.6137, 0.0939, 0.9478], ["O", 0.9664, 0.6926, 0.7016], ["O", 0.5152, 0.3016, 0.4705], ["O", 0.162, 0.7677, 0.5348], ["Lu", 0.004, 0.035, 0.3259], ["O", 0.3017, 0.0104, 0.5012], ["O", 0.5898, 0.1493, 0.2863], ["Lu", 0.9276, 0.4661, 0.1799], ["O", 0.2125, 0.0922, 0.984], ["O", 0.4915, 0.1136, 0.7991], ["O", 0.8285, 0.1262, 0.3736], ["O", 0.81, 0.7712, 0.9094], ["Lu", 0.1932, 0.3211, 0.2994], ["O", 0.2549, 0.0946, 0.7212], ["O", 0.8294, 0.9078, 0.648], ["Hf", 0.7887, 0.1925, 0.2069], ["O", 0.075, 0.203, 0.3843], ["O", 0.5029, 0.6695, 0.0984], ["Lu", 0.0143, 0.2122, 0.9972], ["O", 0.7496, 0.9894, 0.866], ["O", 0.9899, 0.4861, 0.5472], ["O", 0.038, 0.8058, 0.9906], ["Lu", 0.7165, 0.0149, 0.5197], ["O", 0.6216, 0.5263, 0.9236], ["O", 0.0591, 0.9334, 0.7454], ["Lu", 0.1014, 0.7849, 0.1769], ["O", 0.4149, 0.3507, 0.7148]]}, "structure_after_r2scan": {"lattice_angstrom": [[11.138, -0.084, 0.312], [-0.084, 11.112, 0.177], [0.312, 0.177, 11.127]], "sites_fractional": [["O", 0.6071, 0.3011, 0.0407], ["O", 0.159, 0.3282, 0.8593], ["Lu", 0.3162, 0.0301, 0.1458], ["O", 0.1925, 0.9337, 0.2791], ["Hf", 0.3006, 0.8375, 0.4118], ["Lu", 0.6717, 0.687, 0.02], ["O", 0.8121, 0.2175, 0.8659], ["O", 0.4243, 0.9732, 0.3208], ["Lu", 0.4958, 0.4648, 0.036], ["O", 0.7232, 0.6259, 0.3916], ["O", 0.0314, 0.9861, 0.5028], ["Lu", 0.5683, 0.7337, 0.5002], ["Lu", 0.6078, 0.958, 0.2255], ["O", 0.0097, 0.1768, 0.1867], ["O", 0.3329, 0.1963, 0.2602], ["Lu", 0.8876, 0.067, 0.7602], ["Lu", 0.9265, 0.3068, 0.4431], ["O", 0.5132, 0.4478, 0.228], ["Lu", 0.371, 0.6021, 0.248], ["O", 0.7498, 0.4043, 0.5353], ["Lu", 0.7618, 0.3968, 0.9422], ["Lu", 0.8237, 0.3263, 0.6946], ["Hf", 0.6973, 0.8279, 0.7631], ["Hf", 0.9983, 0.8355, 0.5993], ["O", 0.1297, 0.5765, 0.8338], ["Lu", 0.6362, 0.4463, 0.3923], ["O", 0.8694, 0.3099, 0.0741], ["O", 0.9986, 0.2312, 0.6647], ["Lu", 0.5403, 0.5166, 0.7384], ["O", 0.9272, 0.7361, 0.4571], ["O", 0.7286, 0.8082, 0.1534], ["Lu", 0.9495, 0.6457, 0.8839], ["O", 0.7933, 0.3572, 0.2942], ["Hf", 0.2185, 0.4817, 0.9619], ["O", 0.5218, 0.0808, 0.5462], ["O", 0.39, 0.7812, 0.5778], ["Lu", 0.3803, 0.7442, 0.9563], ["Hf", 0.1586, 0.9568, 0.8925], ["O", 0.5029, 0.0659, 0.0927], ["O", 0.9606, 0.6557, 0.2204], ["O", 0.2531, 0.6145, 0.0776], ["Hf", 0.8334, 0.7607, 0.3017], ["Lu", 0.5161, 0.2493, 0.2086], ["O", 0.2679, 0.46, 0.3555], ["Lu", 0.5636, 0.2349, 0.6535], ["O", 0.6955, 0.8738, 0.3856], ["O", 0.2636, 0.878, 0.0415], ["Lu", 0.2595, 0.6787, 0.6945], ["O", 0.3739, 0.5826, 0.8434], ["O", 0.2852, 0.8354, 0.8059], ["O", 0.7494, 0.1595, 0.6339], ["O", 0.9062, 0.4581, 0.8105], ["Lu", 0.4074, 0.9544, 0.6791], ["Lu", 0.0782, 0.424, 0.715], ["O", 0.5917, 0.8878, 0.6343], ["O", 0.101, 0.4042, 0.0887], ["O", 0.348, 0.3604, 0.9973], ["O", 0.6729, 0.6634, 0.6677], ["O", 0.7578, 0.0585, 0.1029], ["Lu", 0.1417, 0.1091, 0.5952], ["O", 0.0284, 0.4319, 0.33], ["O", 0.2911, 0.226, 0.5385], ["O", 0.949, 0.8952, 0.2159], ["Lu", 0.1145, 0.5715, 0.4359], ["Lu", 0.3597, 0.4067, 0.524], ["O", 0.5114, 0.5356, 0.5325], ["O", 0.5596, 0.7962, 0.8881], ["O", 0.4452, 0.7368, 0.3516], ["O", 0.9929, 0.0484, 0.9315], ["O", 0.2136, 0.7023, 0.315], ["Lu", 0.8286, 0.5948, 0.5652], ["O", 0.8279, 0.5592, 0.0337], ["Lu", 0.8692, 0.9129, 0.0245], ["Hf", 0.3977, 0.1263, 0.432], ["O", 0.6498, 0.3627, 0.7688], ["Lu", 0.3286, 0.223, 0.8526], ["O", 0.2144, 0.5159, 0.5962], ["Lu", 0.6383, 0.1224, 0.9435], ["O", 0.9337, 0.6885, 0.698], ["O", 0.5026, 0.2945, 0.4313], ["O", 0.1582, 0.7551, 0.5447], ["Lu", 0.0306, 0.0371, 0.3234], ["O", 0.2922, 0.9913, 0.5221], ["O", 0.6367, 0.1358, 0.293], ["Lu", 0.9269, 0.4697, 0.174], ["O", 0.2157, 0.1118, 0.9983], ["O", 0.499, 0.1241, 0.8066], ["O", 0.8545, 0.1224, 0.3795], ["O", 0.8069, 0.7694, 0.9013], ["Lu", 0.1719, 0.3164, 0.2663], ["O", 0.2522, 0.0736, 0.7612], ["O", 0.8275, 0.9168, 0.6401], ["Hf", 0.8128, 0.1892, 0.2137], ["O", 0.0936, 0.2069, 0.4108], ["O", 0.4882, 0.655, 0.0918], ["Lu", 0.0342, 0.2254, 0.9966], ["O", 0.741, 0.9805, 0.8645], ["O", 0.9738, 0.4643, 0.5591], ["O", 0.0409, 0.8087, 0.9775], ["Lu", 0.714, 0.0194, 0.5115], ["O", 0.6237, 0.5362, 0.9127], ["O", 0.0556, 0.9423, 0.7347], ["Lu", 0.1153, 0.781, 0.1624], ["O", 0.4167, 0.3555, 0.7081]]}, "run_times": ["r²SCAN and HSE06 on the channel in our DFT code, 2 runs (3 to 12 atoms): 22 to 28 s each on 16 vCPUs (AMD EPYC, Intel Xeon).", "melt, quench and vibrations of the glass with PET-MAD, 6 runs (104 atoms): 2,492 to 2,646 s each on 4 vCPUs (AMD EPYC).", "r²SCAN relaxation of the glass in our DFT code, 6 runs (104 atoms): 141 to 782 s each on 16 vCPUs (AMD EPYC, Intel Xeon).", "levels of the glass in our DFT code, once with HSE06 and twice with dielectric-dependent PBE0, 6 runs (104 atoms): 577 to 1,160 s each on 16 vCPUs (AMD EPYC, Intel Xeon).", "melt and quench of the film with PET-MAD, 16 runs (116 atoms): 1,221 to 2,185 s each on 4 vCPUs (AMD EPYC, Intel Xeon).", "relaxation of the sheet on the film with PET-MAD and D3, 16 runs (152 atoms): 418 to 865 s each on 4 vCPUs (AMD EPYC).", "r²SCAN+rVV10 relaxation of the stack in our DFT code, 15 runs (152 atoms): 86 to 176 s each on 16 vCPUs (AMD EPYC).", "r²SCAN+rVV10 relaxation of the stack in our DFT code, with no result as it stopped with an error, 2 runs: 186 to 272 s each on 16 vCPUs (AMD EPYC)."]}